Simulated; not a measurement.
{"formula": "C2H12F6N2Si", "space_group": "Pnnm", "property": "Bader charges", "method": {"name": "r²SCAN+rVV10, with Bader's analysis of the density", "program": "our DFT code", "known_error": "In our tests on over 100 crystals, our DFT code's and VASP's mean charges of an element differed by 0.01 e in the median, and by about 0.3 e at most, in perchlorates, where our DFT code's match a calculation with all the electrons."}, "notes": ["Sites are numbered by element in the order of the structure's list, and are given only where an element's atoms differ by 0.05 e or more.", "A Bader charge is not an oxidation state: in a salt it's usually smaller, and in an alloy it also counts how the atoms share the space.", "Our own script averages the atoms' charges, and gives any maximum of the density on a bond between two like atoms of a non-metal or metalloid to those atoms.", "The remaining notes are on the crystal's structure and ground state.", "In a crystal of molecules, the gap in r²SCAN+rVV10 was typically 35 to 45% narrower than by G₀W₀ in our tests."], "values": {"mean_charges_e": {"N": -1.15, "H": 0.29, "Si": 3.41, "C": 0.29, "F": -0.87}, "charges_of_unlike_sites_e": {"H1": 0.5, "H2": 0.09, "H3": 0.07, "H4": 0.51}, "mean_basin_volumes_Å3": {"N": 13.3, "H": 4.2, "Si": 2.3, "C": 9.1, "F": 14.7}}, "structure": {"cell": {"a": 7.005, "b": 9.361, "c": 6.04}, "sites": [["N", "4g", 0.3409, 0.2971, 0], ["H", "4g", 0.2159, 0.2398, 0], ["H", "4g", 0.3618, 0.7321, 0], ["H", "8h", 0.0054, 0.3645, 0.3532], ["H", "8h", 0.1595, 0.8635, 0.3642], ["Si", "2a", 0, 0, 0], ["C", "4g", 0.4896, 0.7978, 0], ["F", "4g", 0.0354, 0.8206, 0], ["F", "8h", 0.1689, 0.0203, 0.1985]], "relaxed_in": "r²SCAN+rVV10", "starting_structure": "a calculated one from the Materials Project"}, "ground_state": {"method": "r²SCAN+rVV10", "program": "our DFT code", "energy_above_hull_meV_per_atom": 49, "magnetic_order": "none"}, "notes_on_the_results": {"notes": ["The basins leave out 6% of the cell, where the density is under 0.001 electrons per bohr³."]}, "run_times": {"this_property": ["Our DFT code, r²SCAN+rVV10 single point with Bader charges (46 atoms, 96 k-points): 25 s on 16 vCPUs (AMD EPYC)."]}}